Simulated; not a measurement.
{"formula": "V2Pd4Cu3", "space_group": "C2/m", "property": "Bader charges", "method": {"name": "r²SCAN, with Bader's analysis of the density", "program": "our DFT code", "known_error": "In our tests on over 100 crystals, our DFT code's and VASP's mean charges of an element differed by 0.01 e in the median, and by about 0.3 e at most, in perchlorates, where our DFT code's match a calculation with all the electrons."}, "notes": ["A Bader charge is not an oxidation state: in a salt it's usually smaller, and in an alloy it also counts how the atoms share the space.", "Our own script averages the atoms' charges, and gives any maximum of the density on a bond between two like atoms of a non-metal or metalloid to those atoms.", "Electrons between the atoms, as in an electride, count as an atom's unless the density has a maximum there.", "The remaining notes are on the crystal's structure and ground state.", "r²SCAN can give a metal moments that are too large, or that the real one lacks, and can choose the wrong order."], "caution": "The crystal's structure or ground state is in some doubt; see the notes after the results.", "structure": {"cell": {"a": 8.398, "b": 3.78, "c": 8.045, "beta": 107.07}, "sites": [["V", "4i", 0.3285, 0, 0.7752], ["Pd", "4i", 0.0097, 0, 0.3347], ["Pd", "4i", 0.3355, 0, 0.1114], ["Cu", "2a", 0, 0, 0], ["Cu", "4i", 0.335, 0, 0.4489]], "relaxed_in": "r²SCAN", "starting_structure": "a calculated one from the Alexandria database"}, "values": {"mean_charges_e": {"V": 1.2, "Pd": -0.57, "Cu": -0.04}, "mean_basin_volumes_Å3": {"V": 10.1, "Pd": 16.4, "Cu": 12.1}}, "ground_state": {"method": "r²SCAN", "program": "our DFT code", "energy_above_hull_meV_per_atom": 30, "magnetic_order": "antiferromagnetic"}, "notes_on_the_results": {"notes": ["The remaining notes are on the crystal's structure and ground state.", "In its magnetic order, a distortion strains the crystal by up to 0.2% and shifts atoms by up to 0.01 Å, which is averaged out in the structure that is given."]}, "run_times": {"this_property": ["Our DFT code, r²SCAN single point with Bader charges (18 atoms, 480 k-points, spin-polarised): 2.5 min on 16 vCPUs (AMD EPYC)."]}}